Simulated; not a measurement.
{"formula": "MoNi3Pd3", "space_group": "P6_3/m", "property": "plasma frequency and Fermi velocity", "method": {"name": "r²SCAN", "program": "The DFT code and BoltzTraP2 26.3.1", "known_error": "In our tests on 28 metals, its plasma frequencies missed the measured ones by 13% in the median and were mostly too high, most of all in the magnets Fe and FeSn, at 1.7 and 2.6 times the measured."}, "notes": ["BoltzTraP2 interpolated the bands from 348 irreducible k-points. The sums over the Fermi surface are at 300 K, without spin–orbit coupling. The plasma frequency is Drude's, unscreened. All electrons are taken to have one mean free path λ, which isn't calculated. Correlations that make electrons heavier are left out."], "structure": {"cell": {"a": 7.033, "c": 4.261}, "sites": [["Mo", "2c", "1/3", "2/3", 0.25], ["Ni", "6h", 0.4887, 0.104, 0.25], ["Pd", "6h", 0.0534, 0.7997, 0.25]], "relaxed_in": "r²SCAN", "starting_structure": "a calculated one from the Alexandria database"}, "values": {"plasma_frequency_eV": 2.2, "rms_fermi_velocity_1e5_m_per_s": 2.14, "resistivity_times_mean_free_path_1e-16_ohm_m2": 24.2, "lowest_plasma_frequency_eV": 2.13, "highest_plasma_frequency_eV": 2.33, "resistivity_times_mean_free_path_along_best_axis_1e-16_ohm_m2": 22.0, "resistivity_times_mean_free_path_along_worst_axis_1e-16_ohm_m2": 25.4}, "ground_state": {"method": "r²SCAN", "program": "dft", "energy_above_hull_meV_per_atom": 66, "magnetic_order": "none"}, "notes_on_the_results": {"notes": ["The plasma frequency is 2.13 eV in the ab plane and 2.33 along c, with a root mean square of 2.20. On their own k-mesh, these sums have 0.53 states per eV and atom at the Fermi level.", "The resistivity times λ is 25.4 × 10⁻¹⁶ Ω m² in the ab plane and 22.0 along c, with a harmonic mean of 24.2."]}, "run_times": {"this_property": ["r²SCAN single point with band energies, 5 runs (14 atoms, 324 k-points): from 5 s (bands at 54 k-points) to 38 s (bands at 348 k-points) on 16 vCPUs, summing to 91 s.", "BoltzTraP2, band interpolation and Boltzmann transport, 3 runs (14 atoms, 10 bands): from 5 s (54 irreducible k-points) to 9 s (348 irreducible k-points) on 4 vCPUs (Intel Xeon), summing to 20 s.", "Together these used 26 vCPU-minutes."]}}